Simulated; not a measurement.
{"formula": "Ca2AlTiO5", "space_group": "Cc", "property": "electric field gradients and quadrupole couplings", "method": {"name": "r²SCAN+U (U = 1.4 eV on Ti)", "program": "dft", "known_error": "In our tests on 74 crystals, none a known magnet or with a U, 83 quadrupole couplings lay typically 10% from the measured ones, but small ones can be far off, and in four salts with nearly degenerate d orbitals Fe's Mössbauer splittings were mostly 1.6 to 3 times too large."}, "notes": ["The gradients are for atoms at rest. Vzz is the tensor's principal value of largest size. A coupling is the size of eQVzz/h, for the isotope's tabulated quadrupole moment Q (Stone, IAEA, INDC(NDS)-0833, 2021). A site's number counts its element's sites in the structure's order.", "The gradients are those of the magnetic state, whose order, uneven filling of the orbitals or slight distortion can give a site a gradient or an asymmetry that the structure's symmetry forbids. Where it makes a site's atoms differ, the largest is given. An NQR line leaves out the hyperfine field of that order, which would split it.", "The remaining notes are on the crystal's structure and ground state.", "r²SCAN+U can choose the wrong magnetic order, or give one to a crystal that really has none.", "A U can give moments to a compound with one d electron that really has none, as it does the metal SrVO₃, and VO₂, whose ions really pair.", "With a U, an order of the d orbitals can distort a crystal far more than it really does."], "caution": "Some of these results are doubtful; see the notes after them.", "structure": {"cell": {"a": 15.404, "b": 5.653, "c": 5.456, "beta": 110.07}, "sites": [["Ca", "4a", 0, 0.2209, 0], ["Ca", "4a", 0.2263, 0.2754, 0.1593], ["Al", "4a", 0.3606, 0.1781, 0.7855], ["Ti", "4a", 0.1122, 0.2511, 0.5827], ["O", "4a", 0.0934, 0.4577, 0.8444], ["O", "4a", 0.1308, 0.0429, 0.3212], ["O", "4a", 0.2598, 0.332, 0.7597], ["O", "4a", 0.359, 0.0871, 0.4656], ["O", "4a", 0.4654, 0.3267, 0.9189]], "relaxed_in": "r²SCAN+U (U = 1.4 eV on Ti)", "starting_structure": "a calculated one from the Materials Project"}, "values": {"sites": {"Ca1": {"Vzz_1e21_V_per_m2": 2.94, "asymmetry": 0.81, "isotope": "43Ca", "quadrupole_coupling_size_MHz": 2.9, "highest_NQR_line_MHz": 0.578}, "Ca2": {"Vzz_1e21_V_per_m2": 3.09, "asymmetry": 0.88, "isotope": "43Ca", "quadrupole_coupling_size_MHz": 3.04, "highest_NQR_line_MHz": 0.598}, "Al": {"Vzz_1e21_V_per_m2": -2.51, "asymmetry": 0.33, "Vzz_axis": "at 31° to its shortest bond (to O)", "isotope": "27Al", "quadrupole_coupling_size_MHz": 8.89, "highest_NQR_line_MHz": 2.61}, "Ti": {"Vzz_1e21_V_per_m2": 3.88, "asymmetry": 0.56, "isotope": "49Ti", "quadrupole_coupling_size_MHz": 23.2, "highest_NQR_line_MHz": 4.81}, "O1": {"Vzz_1e21_V_per_m2": 1.08, "asymmetry": 0.65, "isotope": "17O", "quadrupole_coupling_size_MHz": 0.666, "highest_NQR_line_MHz": 0.187}, "O2": {"Vzz_1e21_V_per_m2": 1.02, "asymmetry": 0.86, "isotope": "17O", "quadrupole_coupling_size_MHz": 0.632, "highest_NQR_line_MHz": 0.171}, "O3": {"Vzz_1e21_V_per_m2": 2.8, "asymmetry": 0.64, "isotope": "17O", "quadrupole_coupling_size_MHz": 1.74, "highest_NQR_line_MHz": 0.487}, "O4": {"Vzz_1e21_V_per_m2": 3.57, "asymmetry": 0.6, "isotope": "17O", "quadrupole_coupling_size_MHz": 2.21, "highest_NQR_line_MHz": 0.624}, "O5": {"Vzz_1e21_V_per_m2": 2.67, "asymmetry": 0.51, "isotope": "17O", "quadrupole_coupling_size_MHz": 1.65, "highest_NQR_line_MHz": 0.475}}}, "ground_state": {"method": "r²SCAN+U", "program": "dft", "energy_above_hull_meV_per_atom": 13, "magnetic_order": "ferromagnetic", "kind_of_order_is_decided_in_this_method": false}, "notes_on_the_results": {"notes": ["By Löwdin's projections, Al's p orbital along the axis of Vzz holds 0.45 electrons, and the two across it 0.42 each on average. These counts move charge from anions to cations, so they compare only between sites with like neighbours, and to about 0.03 electron. In our tests an imbalance of under 0.2 electron followed the gradient poorly.", "Where the asymmetry is near 1, Vzz's sign and axis say little.", "The remaining notes are on the crystal's structure and ground state.", "The crystal's relaxation began in space group Ima2 with 18 atoms in the primitive cell, and didn't keep that symmetry.", "The magnetic order is undecided, since the lowest states are too close to rank with confidence.", "The electrons with a U may settle in several states, and this is the lowest that a search found in this cell."]}, "run_times": {"this_property": ["r²SCAN+U single point with electric field gradients (18 atoms, 288 k-points, spin-polarised): 52 s on 16 vCPUs (AMD EPYC).", "r²SCAN+U single point (18 atoms, 288 k-points, spin-polarised): 71 s on 16 vCPUs (AMD EPYC).", "Together these used 33 vCPU-minutes."]}}